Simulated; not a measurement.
{"formula": "Cs2NbI5Br", "space_group": "I4mm", "property": "effective masses", "method": {"name": "r²SCAN+rVV10 without spin–orbit coupling or phonons, as the bare bands' conductivity masses, averaged over each edge's carriers at 300 K", "program": "The DFT code and BoltzTraP2 26.3.1", "known_error": "We have no test on magnets or on bands as narrow as its holes', whose masses depend strongly on the functional, and whose real carriers often hop as small polarons."}, "notes": ["A carrier's mass is the harmonic mean over directions.", "The distance to the next band is the least at one k-point, among the states within 0.1 eV of the edge.", "The masses are averaged over magnetic domains.", "Spin–orbit coupling on its heavy atoms can change the masses markedly.", "The moments are held in their order, which a real crystal may have lost at 300 K. Another order, even of nearly the same energy, can halve or double a heavy mass.", "The remaining notes are on the crystal's structure and ground state.", "Without a U, the gap in r²SCAN+rVV10 of a compound with moments on an open d shell can be several times too narrow.", "r²SCAN+rVV10 can choose the wrong magnetic order, or give one to a crystal that really has none."], "caution": "Some of these results are doubtful; see the notes after them.", "values": {"electron_mass_mₑ": 1.3, "electron_masses_by_direction_mₑ": {"in the ab plane": 1.7, "along c": 0.95}, "electron_density_of_states_mass_mₑ": 2.0, "effective_density_of_conduction_states_at_300_K_per_cm3": 7.3e+19, "distance_to_the_next_conduction_band_of_its_spin_eV": 0.07, "hole_mass_mₑ": 7.5, "hole_masses_by_direction_mₑ": {"in the ab plane": 5.6, "along c": 24}, "hole_density_of_states_mass_mₑ": 5.5, "effective_density_of_valence_states_at_300_K_per_cm3": 3.3e+20, "distance_to_the_next_valence_band_of_its_spin_eV": 0.65}, "structure": {"cell": {"a": 8.286, "c": 10.782}, "sites": [["Cs", "4b", 0, 0.5, 0], ["Nb", "2a", 0, 0, 0.2457], ["I", "2a", 0, 0, 0.503], ["I", "8c", 0.2419, 0.2419, 0.2501], ["Br", "2a", 0, 0, 0.0112]], "relaxed_in": "r²SCAN+rVV10", "starting_structure": "a calculated one from the Alexandria database"}, "ground_state": {"method": "r²SCAN+rVV10", "program": "dft", "energy_above_hull_meV_per_atom": 0, "magnetic_order": "antiferromagnetic"}, "notes_on_the_results": {"notes": ["The gap of these bands, 0.38 eV, is well under HSE06's, 1.33, so their edges may be other states than the real ones, or have other shapes.", "The magnetic cell is twice as large as the crystal's primitive cell. That folds the bands, so the next band can be the same one, brought from another wavevector."]}, "run_times": {"this_property": ["r²SCAN+rVV10 single point with band energies, 6 runs (18 atoms, 64 k-points, spin-polarised): from 48 s (bands at 18 k-points) to 6.3 min (bands at 320 k-points) on 16 vCPUs, summing to 19 min.", "BoltzTraP2, band interpolation and Boltzmann transport (18 atoms, 8 bands, 286 irreducible k-points): 6 s on 4 vCPUs (AMD EPYC).", "Together these used 5.1 vCPU-hours."]}}